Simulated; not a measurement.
{"formula": "RbLi2(NH2)3", "space_group": "Cmcm", "property": "band gap", "method": {"name": "HSE06, without phonons or spin–orbit coupling, but for the values that name the coupling", "program": "dft", "known_error": "In our tests on 150 semiconductors to which it gave 1 to 4 eV, HSE06 missed the measured gap by 0.3 eV on average, and was up to about 1 eV too narrow in ionic ones."}, "structure": {"cell": {"a": 8.504, "b": 10.826, "c": 5.21}, "sites": [["Rb", "4c", 0, 0.2159, 0.25], ["Li", "8e", 0.3544, 0, 0], ["N", "4c", 0, 0.599, 0.25], ["N", "8g", 0.2249, 0.8979, 0.25], ["H", "8g", 0.0927, 0.6589, 0.25], ["H", "8g", 0.1144, 0.9348, 0.25], ["H", "8g", 0.202, 0.8056, 0.25]], "relaxed_in": "r²SCAN+rVV10", "starting_structure": "a calculated one from the Materials Project"}, "values": {"band_gap_eV": 3.51, "gap_type": "direct", "valence_top_at": "Γ", "conduction_bottom_at": "Γ", "least_direct_gap_eV": 3.51, "band_gap_with_spin_orbit_eV": 3.51}, "ground_state": {"method": "r²SCAN+rVV10", "program": "dft", "energy_above_hull_meV_per_atom": 10, "band_gap_eV": 2.6, "magnetic_order": "none"}, "notes_on_the_results": {"notes": ["Spin–orbit coupling doesn't change the gap in r²SCAN on this structure, and so is taken not to change HSE06's."]}, "run_times": {"this_property": ["HSE06 single point with band energies (24 atoms, 54 k-points, bands at 2 k-points): 18 s on 16 vCPUs (AMD EPYC).", "r²SCAN single point (24 atoms, 48 k-points): 9 s on 4 vCPUs (AMD EPYC).", "r²SCAN single point (24 atoms, 180 k-points): 6 s on 16 vCPUs (AMD EPYC).", "r²SCAN single point with band energies (24 atoms, 48 k-points, bands at 67 k-points): 7 s on 16 vCPUs (AMD EPYC).", "r²SCAN single point with band energies (24 atoms, 48 k-points, bands at 4 k-points): 4 s on 4 vCPUs (AMD EPYC).", "r²SCAN+SOC single point with band energies (24 atoms, 48 k-points, with a search for the band edges over many further k-points): 9 s on 16 vCPUs (AMD EPYC).", "Together these used 12 vCPU-minutes.", "Of these, the runs added for a study of the band edges with spin–orbit coupling (methods run: r²SCAN, r²SCAN+SOC) used 6.7 vCPU-minutes.", "A calculation may also rest on runs that weren't added for it."]}}